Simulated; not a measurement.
{"formula": "Sr5Ru4O15", "space_group": "P-3c1", "property": "dielectric response", "method": {"name": "r²SCAN finite displacements for the vibrations and the Born charges, by forces and Berry phases, and HSE06 perturbation theory for the electronic permittivity, at 0 K, in its magnetic order", "program": "dft", "known_error": "In our tests of this method on magnetic insulators in which HSE06 gave a value, most of them with a U, the electronic permittivity was typically 5% from the measured one (12 crystals, whose mean errors reached 10%), and the static one typically 7% (15, many measured at room temperature, whose mean errors reached 21%), but no tested crystal had a moment on a 4d or 5d metal."}, "notes": ["Perturbation theory here doesn't take r²SCAN with spin, so the electronic permittivity is HSE06's, on the same structure.", "The indices and the reflectance, at normal incidence, hold well below the gap and above the vibrations, and the polarisability is by Clausius and Mossotti's relation. A single permittivity is a mean over directions, and the single index and the reflectance follow from the mean electronic permittivity. The principal indices are listed lowest first, and the birefringence is their spread.", "Tensors have x along a and y in the plane of a and b, and a Born tensor is that of the atom at its site's listed position, with a row for each direction of the field. An element's sites are numbered in the structure's order.", "The listed frequencies are harmonic, at Γ and transverse, with each degenerate set given once. Stability away from Γ wasn't calculated.", "The remaining notes are on the crystal's structure and ground state.", "r²SCAN can choose the wrong magnetic order, or give one to a crystal that really has none."], "caution": "Some of these results are doubtful; see the notes after them.", "values": {"static_permittivity": 24.1, "electronic_permittivity": 6.32, "ionic_permittivity": 17.8, "refractive_index": 2.51, "principal_refractive_indices": [2.411, 2.563, 2.563], "birefringence": 0.152, "reflectance_below_the_gap": 0.186, "electronic_polarisability_Å3_per_formula_unit": 45.9, "static_permittivity_tensor": [[24.2, 0, 0], [0, 24.2, 0], [0, 0, 23.8]], "electronic_permittivity_tensor": [[6.57, 0, 0], [0, 6.57, 0], [0, 0, 5.81]], "born_charges_e": [{"site": "Sr1", "mean": 2.4, "tensor": [[2.86, 0, 0], [0, 2.86, 0], [0, 0, 1.46]]}, {"site": "Sr2", "mean": 3.24, "tensor": [[2.82, -0.1, 0], [0.1, 2.82, 0], [0, 0, 4.09]]}, {"site": "Sr3", "mean": 2.49, "tensor": [[2.89, -0.24, 0], [0.24, 2.89, 0], [0, 0, 1.69]]}, {"site": "Ru1", "mean": 5.19, "tensor": [[5.58, 0.08, 0], [-0.08, 5.58, 0], [0, 0, 4.4]]}, {"site": "Ru2", "mean": 7.49, "tensor": [[8.33, 0.54, 0], [-0.54, 8.33, 0], [0, 0, 5.8]]}, {"site": "O1", "mean": -3.04, "tensor": [[-1.64, 0, 0], [0, -4.96, -2.29], [0, -2.13, -2.51]]}, {"site": "O2", "mean": -2.66, "tensor": [[-1.63, -0.18, -0.13], [-0.34, -4.27, -1.79], [-0.09, -1.47, -2.09]]}, {"site": "O3", "mean": -2.36, "tensor": [[-1.51, 0.3, 0.13], [0.25, -3.34, -0.93], [0.27, -1.18, -2.23]]}], "infrared_active_frequencies_cm-1": [26, 60, 91, 104, 108, 127, 134, 144, 152, 163, 174, 183, 196, 222, 263, 283, 298, 304, 305, 336, 343, 350, 365, 378, 389, 391, 404, 556, 602, 614, 614, 672, 673, 752, 759], "permittivity_that_each_adds": [0.04, 0.01, 0.87, 3.89, 0.24, 0.35, 0.01, 0.32, 0.08, 2.8, 0.0, 0.05, 0.05, 0.03, 0.11, 0.0, 1.59, 0.04, 0.01, 3.04, 0.78, 0.03, 0.27, 0.0, 0.1, 0.03, 0.02, 1.74, 0.03, 0.76, 0.2, 0.26, 0.03, 0.0, 0.02], "other_optical_frequencies_cm-1": [21, 53, 69, 85, 91, 106, 109, 123, 126, 127, 131, 131, 135, 150, 151, 158, 163, 169, 174, 175, 177, 184, 187, 222, 246, 256, 262, 271, 272, 282, 291, 294, 301, 332, 338, 339, 345, 361, 370, 379, 388, 388, 389, 398, 403, 411, 413, 556, 601, 613, 665, 665, 699, 715, 716, 753, 764, 782, 783], "highest_polar_longitudinal_frequency_cm-1": 779}, "structure": {"cell": {"a": 5.563, "c": 22.445}, "sites": [["Sr", "2a", 0, 0, 0.25], ["Sr", "4d", "1/3", "2/3", 0.037], ["Sr", "4d", "1/3", "2/3", 0.3567], ["Ru", "4c", 0, 0, 0.0945], ["Ru", "4d", "1/3", "2/3", 0.1992], ["O", "6f", 0.4582, 0, 0.25], ["O", "12g", 0.1258, 0.3377, 0.6529], ["O", "12g", 0.1231, 0.3288, 0.4455]], "relaxed_in": "r²SCAN", "starting_structure": "a guess, made by putting other elements into another crystal's structure, and relaxing or resizing it with learned potentials"}, "ground_state": {"method": "r²SCAN", "program": "dft", "energy_above_hull_meV_per_atom": 0, "magnetic_order": "antiferromagnetic"}, "notes_on_the_results": {"notes": ["Of the 17.8 that the ions add to the mean permittivity, 3.89 comes from the vibration at 104 cm⁻¹ (kinetic energy 81% Sr and 13% O), 3.04 from that at 336 cm⁻¹ (77% O and 23% Ru) and 2.80 from that at 163 cm⁻¹ (64% Sr, 19% Ru and 18% O). The lowest vibration that adds 0.1 or more is at 91 cm⁻¹ (69% Sr, 17% Ru and 14% O), and adds 0.87. The polar vibrations' mean frequency, weighted by what each adds and taken over inverse squares, is 159 cm⁻¹. That leaves out those under 91 cm⁻¹, which together add only 0.04.", "The lowest optical vibration's kinetic energy is 57% O, 25% Ru and 18% Sr, and the highest one's 94% O.", "The lowest vibration at Γ, at 21 cm⁻¹, is too near zero to tell whether the crystal would distort.", "Where the gap without exact exchange is narrow or closed, as it is here, HSE06's electronic permittivity can be far off.", "Whether it has a gap depends on its magnetic state, since it is a metal in at least one other that was tried.", "The structure's symmetry forbids piezoelectricity.", "For comparison, the crystal was relaxed again and calculated wholly in PBEsol, with a U of 3.5 eV on Ru. Its volume there is 1.6% smaller. Its gap on the k-mesh is then 0.74 eV. That gives a mean electronic permittivity of 9.38 and a static one of 26.8, with the lowest vibration at 24 cm⁻¹. That relaxation, and any run in PBEsol with phonons or Berry phases, count in this record's times, but not in its values.", "The remaining notes are on the crystal's structure and ground state.", "Without a U, the gap in r²SCAN of a compound with moments on an open d shell can be several times too narrow.", "The ground state leaves out spin–orbit coupling, which is strong on Ru, and can change or remove the moments, and with them the order and any gap."]}, "run_times": {"this_property": ["r²SCAN finite-difference Γ-point phonons with their ground state (48 atoms, 98 k-points, spin-polarised): 1.7 h on 16 vCPUs (Intel Xeon).", "r²SCAN single point with Berry-phase polarisation, 25 runs (48 atoms, 98 k-points, spin-polarised): 86 s to 6.5 min each on 16 vCPUs, summing to 96 min.", "HSE06 single point (48 atoms, 16 k-points, spin-polarised): 5.6 min on 16 vCPUs (Intel Xeon).", "HSE06 DFPT permittivity and Born charges with their ground state (48 atoms, 16 k-points, further k-points of its own for the field's response, spin-polarised): 46 min on 32 vCPUs (Intel Xeon).", "PBEsol+U single point (48 atoms, 16 k-points, spin-polarised): 37 s on 4 vCPUs (Intel Xeon).", "PBEsol+U single point, 2 runs (48 atoms, spin-polarised): 51 s (96 k-points) and 65 s (98 k-points) on 16 vCPUs.", "PBEsol+U relaxation (48 atoms, 36 k-points, spin-polarised, 8 steps): 67 s on 16 vCPUs (Intel Xeon).", "PBEsol+U single point with band energies, 2 runs (48 atoms, 98 k-points, spin-polarised): 2.9 min (bands at 52 k-points) and 3.0 min (bands at 28 k-points) on 16 vCPUs (Intel Xeon).", "PBEsol+U DFPT Γ-point phonons, permittivity and Born charges with their ground state (48 atoms, 98 k-points, further k-points of its own for the field's response, spin-polarised): 72 min on 16 vCPUs (Intel Xeon).", "Together these used 101 vCPU-hours."]}}